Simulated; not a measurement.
{"step": "CH3CCHCCH3* → CH3CCHCCH2* + H*", "face": "Ni₂Al₃(10-11)", "about": "Part of a network of reactions for the thermal atomic layer deposition of Ni2Al3 on itself. The slab was cut from the crystal at rev-vdW-DF2's lattice (a = 4.023, c = 4.895 Å), and is 8.5 Å thick, with its lowest 56% of atoms held and Al outermost. In rev-vdW-DF2 it had the lowest surface energy of 27 endings of 9 low-index faces that aren't polar, each in its smallest cell, at chemical potentials midway between those of the film's equilibria with its two neighbouring solids. In rev-vdW-DF2's tests of this slab with Cl, CO and an adatom, a finer k-mesh than the energies' moved an energy of adsorption by up to 0.01 eV (0.9%), a wider cell (where the site was the same) by 0.01 eV (0.9%), and more held layers by 0.04 eV (2.9%), where the percentages are of those energies' mean size.", "method": "Plane-wave PAW DFT in our DFT code. rev-vdW-DF2 made the structures and vibrations, from starts that learned potentials proposed, and r²SCAN+rVV10, optB88-vdW and RPBE are single points on those structures. optB88-vdW is close kin to rev-vdW-DF2, so their agreement shows little, and RPBE has no dispersion, so it binds large fragments too weakly. A star marks what is adsorbed. Each fragment is alone in its cell on a clean face, where a film that grows is crowded and rough. Energies are electronic, with no zero-point energy unless they say so. The slab is Al60Ni30, with its lowest 50 atoms held, in a cell of 1.21 nm² by 25 Å, with a dipole correction. Its k-mesh is 2×2 shifted for structures and 3×3 for energies, which are extrapolated from a Gaussian smearing of 0.2 eV. Each energy had a search for lower electronic states. rev-vdW-DF2's also tested for a magnet, and the other methods have spin only where it found one. Wavenumbers are with the slab held still, so by the reduced mass the stretch of a bond to one of its atoms is too low, by up to about half where that atom is much the lighter. Reactants and products are each at their lowest found, and apart, from runs that aren't among those timed here. Atoms count as bonded within 1.22 times the sum of their covalent radii plus 0.1 Å, and hollows of different stacking aren't told apart.", "search": "The learned potential PET-MAD began 18 scans and 40 guesses with the bonds half made, and refined the lowest, which it also tried at 24 other places. Another learned potential climbed from 32 copies of the lowest tops. DFT tried 4 of the lowest paths, and a lower one may exist. Moves between sites and conformers are taken to be faster than the step. One calculator jumped between all these structures, which is the likely cause of any warning on its trajectory's energy.", "known_errors": ["Against 15 barriers of small molecules on Ru, Rh, Ir and NiAl, derived from measurements (three are those of functionals that match molecular beams, one of them RPBE), the mean absolute error was 0.41 eV (46% of the mean size) in rev-vdW-DF2, 0.50 (55%) in r²SCAN+rVV10, 0.35 (39%) in optB88-vdW and 0.16 (18%) in RPBE. On average rev-vdW-DF2 put the 7 from the gas 0.56 eV (77%) too low, the 5 splittings on the surface 0.29 eV (31%) too low and the 3 recombinations 0.28 eV (22%) too high. In rev-vdW-DF2, 29 differences between them of over 0.2 eV (0.87 on average) were 58% off, and 86% had the right sign. So rev-vdW-DF2 missed our pass mark (0.2 eV and 25%, with differences under 50% off and 85% right in sign). RPBE met it. Trends between faces are barely tested. No measured case had a halogen, a precursor or a large ligand, or was on Mo or a silicide.", "A random 162 steps were searched again on PET-MAD alone, about three times as hard and from another seed. In rev-vdW-DF2 its top was over 0.1 eV lower (about 14% of a typical barrier) in 24, and that much higher in 11. Only 10 of the lower ones were converged saddles that lead to the products, and those were at most 0.5 eV lower.", "As a test of the program alone, VASP made r²SCAN+rVV10 single points on the same structures for 1099 steps of smaller fragments without spin. Its barriers differed from our DFT code's by a mean 0.004 eV (0.6% of their mean size), and by at most 0.03."], "outcome": "The top is a saddle that was converged on DFT's forces, with a negative curvature along its mode. DFT relaxations from its two sides gave the structures before and after it. Those could stop at 0.05 eV/Å, so either may be a shelf and no true minimum.", "top_above_the_reactants_eV": {"rev-vdW-DF2": 1.08, "r²SCAN+rVV10": 1.21, "optB88-vdW": 1.06, "RPBE": 1.04, "range": "0.17 eV, 15% of their mean size (0.15 eV without RPBE)"}, "reaction_energy_eV": {"rev-vdW-DF2": 0.05, "r²SCAN+rVV10": 0.09, "optB88-vdW": 0.02, "RPBE": 0.03, "range": "0.07 eV, of values near zero (0.07 eV without RPBE)", "signs": "too near zero to tell"}, "rates": {"about": "By transition-state theory, at kT/h over the highest in free energy of the top and the two sides, with no tunnelling, diffusion or count of equivalent paths. Where two fragments meet, a constant is per site, and is to be multiplied by both coverages. The adsorbate's atoms vibrate harmonically on a rigid slab, with imaginary modes and those under 50 cm⁻¹ raised to that, which understates the entropy of what is loosely bound.", "°C": [200, 300, 400], "forward": {"rev-vdW-DF2_zero_point_change_to_the_top_eV": -0.15, "rev-vdW-DF2_prefactor_over_the_top_at_300_°C_per_s": "2.9e+12", "log10_rate_constant_per_s": {"rev-vdW-DF2": [2.6, 4.3, 5.6], "r²SCAN+rVV10": [1.2, 3.2, 4.6], "optB88-vdW": [2.8, 4.5, 5.8], "RPBE": [3.0, 4.7, 5.9], "range": [1.8, 1.5, 1.3], "range_without_RPBE": [1.6, 1.3, 1.2]}}, "backward": {"rev-vdW-DF2_zero_point_change_to_the_top_eV": 0.0, "rev-vdW-DF2_prefactor_over_the_top_at_300_°C_per_s": "1.2e+13", "log10_rate_constant_per_s": {"rev-vdW-DF2": [2.0, 4.0, 5.4], "r²SCAN+rVV10": [1.1, 3.2, 4.7], "optB88-vdW": [2.0, 3.9, 5.3], "RPBE": [2.3, 4.2, 5.6], "range": [1.2, 1.0, 0.9], "range_without_RPBE": [0.9, 0.8, 0.7]}}}, "in_rev-vdW-DF2": {"apart": {"CH3CCHCCH3*": "C to 2 Al (×2)", "CH3CCHCCH2*": "C to 1 Al; C to 2 Al (×2)", "H*": "H to 1 Al"}, "along_the_path": {"before": {"eV_against_the_top_on_the_structures_mesh": -0.62, "parting_C1–H2_Å": 1.12, "bonded": "C to 2 Al (×2); C to 1 Al"}, "top": {"eV_against_the_top_on_the_structures_mesh": 0.0, "parting_C1–H2_Å": 1.69, "bonded": "H to 1 Al; C to 1 Al (×2); C to 2 Al"}, "after": {"eV_against_the_top_on_the_structures_mesh": -0.35, "parting_C1–H2_Å": 3.1, "bonded": "H to 1 Al; C to 1 Al; C to 2 Al"}}, "at_the_top": {"bonds_to_the_slab_Å": {"H2–Al(s)": [1.72], "C5–Al(s)": [1.98], "C6–Al(s)": [2.42], "C8–Al(s)": [2.06, 2.25]}, "own_bonds_Å": {"C1–C5": 1.4, "C5–C6": 1.44, "C6–C8": 1.41, "C8–C9": 1.51}, "bader_charge_e": -2.28, "bader_charges_e": {"C1": -0.05, "C5": -0.66, "C6": -0.18, "C8": -0.89, "C9": 0.01}, "work_function_eV": {"clean": 3.87, "with_it": 3.88}, "largest_move_of_a_slab_atom_Å": 0.35, "wavenumbers_cm-1": "741i 115 115 139 163 240 260 305 316 371 430 534 548 573 839 903 921 970 979 1011 1050 1184 1241 1283 1336 1356 1407 1413 1420 1472 2840 2872 2921 2957 2964 3058", "structure_Å": "C1 0.00 0.00 2.68; H2 0.23 -1.45 1.84; H3 1.09 0.12 2.63; H4 -0.37 -0.48 3.60; C5 -0.82 0.84 1.93; C6 -2.19 0.99 2.37; H7 -2.42 0.42 3.29; C8 -3.27 1.74 1.87; C9 -4.49 1.75 2.78; H10 -4.50 2.67 3.39; H11 -4.52 0.88 3.46; H12 -5.44 1.75 2.21; Al(s) 0.41 -1.90 0.19; Al(s) -0.16 1.22 0.10; Al(s) -2.94 0.29 0.18; Al(s) -3.49 2.98 0.24"}}, "run_times": ["a search for a fragment's poses with the learned potential PET-MAD (102 atoms): 762 s on 16 vCPUs (Intel Xeon).", "a search for a step's saddles with the learned potential PET-MAD (102 atoms): 1,632 s on 16 vCPUs (Intel Xeon).", "rev-vdW-DF2 search for a saddle and its ends in our DFT code, with the learned potential PET-MAD choosing the steps, 2 runs (102 atoms): 627 to 739 s each on 16 vCPUs (AMD EPYC, Intel Xeon).", "rev-vdW-DF2 relaxation of a slab in our DFT code (90 atoms): 31 s on 16 vCPUs (AMD EPYC).", "rev-vdW-DF2 single point on a slab in our DFT code, with a search for lower electronic states, 3 runs (90 to 102 atoms): 43 to 650 s each on 16 vCPUs (Intel Xeon).", "r²SCAN+rVV10 single point on a slab in our DFT code, with a search for lower electronic states, 2 runs (90 to 102 atoms): 135 to 190 s each on 16 vCPUs (AMD EPYC, Intel Xeon).", "optB88-vdW single point on a slab in our DFT code, with a search for lower electronic states, 2 runs (90 to 102 atoms): 32 to 51 s each on 16 vCPUs (AMD EPYC).", "RPBE single point on a slab in our DFT code, with a search for lower electronic states, 2 runs (90 to 102 atoms): 42 to 57 s each on 16 vCPUs (AMD EPYC, Intel Xeon).", "searches for saddles and their ends with a learned potential, and not DFT (102 atoms): 12 s on one shared H100.", "rev-vdW-DF2 force constants of an adsorbate by finite differences in our DFT code, 2 runs (102 atoms): 499 to 1,117 s each on 16 vCPUs (AMD EPYC, Intel Xeon)."]}